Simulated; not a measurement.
{"formula": "ScCl3", "space_group": "R-3", "property": "Seebeck coefficient against doping and temperature", "of": {"carriers": "electrons"}, "method": {"name": "Boltzmann equation at a constant relaxation time, on HSE06's bands with spin–orbit coupling, as our own script fitted them to its levels and r²SCAN's", "program": "The DFT code and BoltzTraP2 26.3.1", "known_error": "In our only tests with gaps over 1 eV in r²SCAN, on three oxides and TiCoSb, whose gaps reach 2.2 eV, it fell short of all 14 measured coefficients, typically by a third."}, "notes": ["BoltzTraP2 interpolated the bands from 159 k-points that symmetry leaves distinct, and misses further points near the edges by about 1 meV.", "Each mass is that of one parabolic band with as many electrons and the same conductivity or Seebeck coefficient.", "While one sign of carrier conducts, the coefficient depends on how the relaxation time changes with energy, and not on its length. The second set of values has scattering in proportion to the density of states, which in doped crystals missed measurements by more, nearly always falling short, and sometimes had the wrong sign.", "Doping only moves the Fermi level in the static crystal's bands, which is crude at 10²¹ per cm³. Phonon drag and polarons are left out, and whether the crystal can be so doped or so heated isn't calculated.", "The remaining notes are on the crystal's structure and ground state.", "The gap of a halide in r²SCAN+rVV10 is typically 25 to 35% too narrow, by our tests."], "caution": "Some of these results are doubtful; see the notes after them.", "values": {"net_doping_per_cm3": [1e+18, 1e+19, 1e+20, 1e+21], "seebeck_coefficient_microvolt_per_K": {"300 K": [-800, -601, -403, -204], "600 K": [-839, -641, -442, -242], "900 K": [-855, -657, -458, -257]}, "seebeck_coefficient_with_scattering_by_density_of_states_microvolt_per_K": {"300 K": [-796, -598, -400, -206], "600 K": [-847, -648, -450, -251], "900 K": [-868, -670, -472, -272]}, "seebeck_coefficient_by_axis_microvolt_per_K": {"a": {"300 K": [-801, -602, -404, -205], "600 K": [-840, -641, -443, -242], "900 K": [-855, -657, -458, -258]}, "c": {"300 K": [-767, -569, -370, -171], "600 K": [-817, -618, -420, -220], "900 K": [-843, -645, -446, -247]}}, "conductivity_over_relaxation_time_1e18_per_ohm_m_s": {"300 K": [0.0067, 0.067, 0.66, 6.4], "600 K": [0.0055, 0.055, 0.55, 5.3], "900 K": [0.0046, 0.046, 0.46, 4.4]}, "conductivity_over_relaxation_time_by_axis_1e18_per_ohm_m_s": {"a": {"300 K": [0.0097, 0.097, 0.96, 9.3], "600 K": [0.008, 0.08, 0.8, 7.8], "900 K": [0.0067, 0.067, 0.67, 6.5]}, "c": {"300 K": [0.00062, 0.0062, 0.061, 0.54], "600 K": [0.0004, 0.004, 0.04, 0.37], "900 K": [0.00031, 0.0031, 0.031, 0.29]}}, "fermi_level_above_the_conduction_band_bottom_eV": {"300 K": [-0.19, -0.13, -0.07, 0.0], "600 K": [-0.42, -0.3, -0.18, -0.05], "900 K": [-0.66, -0.48, -0.3, -0.11]}, "conductivity_mass_in_electron_masses": {"300 K": [4.2, 4.2, 4.2, 4.4], "600 K": [5.1, 5.1, 5.2, 5.3], "900 K": [6.2, 6.2, 6.2, 6.4]}, "seebeck_mass_in_electron_masses": {"300 K": [11, 11, 11, 10], "600 K": [7.3, 7.3, 7.2, 6.8], "900 K": [5.5, 5.5, 5.5, 5.2]}, "highest_power_factor_over_relaxation_time_1e10_W_per_m_K2_s": {"300 K": 27, "600 K": 31, "900 K": 29}, "doping_at_that_power_factor_per_cm3": {"300 K": 1e+21, "600 K": 1e+21, "900 K": 1e+21}, "seebeck_coefficient_at_that_power_factor_microvolt_per_K": {"300 K": -204, "600 K": -242, "900 K": -257}, "gap_of_these_bands_eV": 5.14}, "structure": {"cell": {"a": 6.346, "c": 17.579}, "sites": [["Sc", "6c", 0, 0, 0.1665], ["Cl", "18f", -0.0005, 0.3555, 0.5803]], "relaxed_in": "r²SCAN+rVV10", "starting_structure": "a measured one from the Crystallography Open Database"}, "ground_state": {"method": "r²SCAN+rVV10", "program": "dft", "energy_above_hull_meV_per_atom": 0, "magnetic_order": "none"}, "notes_on_the_results": {"notes": ["The bands are r²SCAN's, corrected by a fit to HSE06's own levels at 54 k-points. Near the edges the fit misses a point that is left out of it by about 2 meV, on average.", "The bands have a gap of 5.14 eV, against a gap of 4.08 eV in r²SCAN with spin–orbit coupling.", "Within 0.3 eV of their bottom, the conduction bands have minima at the zone-boundary point k = (0.5, 0, 0.5) (3 valleys) and at a point near k = (0.35, 0.26, 0.33) (2 valleys, 0.04 eV higher). Here k is in the reciprocal axes of the conventional cell. Valleys with a barrier of under 15 meV between them count as one.", "The values without an axis are for grains of all orientations side by side. It can conduct under 5% as well along c as it does at best, so the coefficient there is of little use.", "The highest power factor is sought among the dopings of 10¹⁷ to 10²¹ per cm³ that give the coefficient the carriers' own sign, and leave the Fermi level within 0.5 eV of the gap. At 300, 600 and 900 K it is still rising at one of those limits."]}, "run_times": {"this_property": ["r²SCAN single point, 2 runs (8 atoms): 5 s (4×4×4 k-mesh) and 7 s (6×6×6 k-mesh) on 4 vCPUs (AMD EPYC).", "r²SCAN single point with band energies, 3 runs (8 atoms, 4×4×4 k-mesh): from 6 s (bands at 15 k-points) to 11 s (bands at 72 k-points) on 4 vCPUs (AMD EPYC), summing to 27 s.", "r²SCAN+SOC single point with band energies, 4 runs (8 atoms, 4×4×4 k-mesh): from 6 s (bands at 6 k-points) to 14 s (bands at 127 k-points) on 16 vCPUs (AMD EPYC), summing to 39 s.", "r²SCAN+SOC single point with band energies (8 atoms, 4×4×4 k-mesh, bands at 3 k-points): 15 s on 4 vCPUs (Intel Xeon).", "Gaussian-process model of a hybrid's correction to the bands, 3 runs: 1 to 2 s each on 4 vCPUs (Intel Xeon), summing to 4 s.", "HSE06+SOC single point with band energies, 2 runs (8 atoms, 3×3×3 k-mesh, light settings): 74 s (bands at 20 k-points) and 2.2 min (bands at 28 k-points) on 16 vCPUs (AMD EPYC).", "BoltzTraP2, band interpolation and Boltzmann transport (8 atoms, 14 bands, 159 irreducible k-points): 7 s on 4 vCPUs (Intel Xeon).", "BoltzTraP2, band interpolation and search for valleys (8 atoms, 14 bands, 159 irreducible k-points): 3 s on 4 vCPUs (Intel Xeon).", "Together these used 70 vCPU-minutes."]}}